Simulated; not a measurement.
{"title": "Ligand's decomposition on a metal, on bare W(110): first OH is adsorbed alone; and in this step it breaks at its O–H bond", "sort": "ligand's decomposition on a metal", "process": "Steps of this sort occur in chemical vapour and atomic layer deposition. These molecules and this surface are one of many combinations that were calculated for comparison, and need not be a working process.", "equation": "OH* → O* + H*", "notation": "A star marks what is bound to the surface.", "surface": "bare W(110), carrying the product of H₂O → OH* + H", "molecules": ["H₂O, water"], "series": [{"series": "on several surfaces: first OH is adsorbed alone; and in this step it breaks at its O–H bond", "what_changes": "the surface", "here": "bare W(110)"}], "method": {"slab": "The slab was cut from the bulk crystal, with 4 atomic layers. The lowest 2 are held at the bulk's places. The cell has r²SCAN+rVV10's own lattice constants. For this record DFT relaxed all but the 32 held atoms of the slab's 66 (W₆₄HO), in a periodic cell of 10.95 by 10.95 Å at 109° (1.13 nm²) that is 22.5 Å high.", "dft": "Plane-wave PAW DFT in our DFT code, with a cutoff of 540 eV (around which the plane waves fade out), a 3×3 mesh of k-points centred on Γ, Gaussian smearing of 0.2 eV and a dipole correction. Structures were converged on r²SCAN+rVV10's own forces, to 0.03 eV/Å unless a doubt says otherwise, by our optimiser, in which a learned potential only chooses the next point. Each energy is then a single point with a search for lower electronic states, magnetic ones included. The values in rev-vdW-DF2 and RPBE are such single points on r²SCAN+rVV10's structures, and not those methods' own minima or saddles. RPBE has no dispersion term, so can put a state that dispersion binds, as it does a large adsorbed molecule, far too high.", "search": "Paths were searched with the potential PET-MAD (PET-MAD-S 1.6, learned from r²SCAN without spin), with D3(BJ) added. From 3 choices of reacting atoms it relaxed 192 poses with the bonds half made, tried to climb from 4 of them to saddles, and drove the bonds from 20 other starts, and found 24 paths, repeats included. A second learned potential made 124 further searches for saddles. 5 of the lowest paths were then tried in DFT. The record gives one that runs downhill from the gas if there is one, and otherwise the lowest, preferring those without side reactions. Each saddle has a negative curvature in DFT, and was followed down on both sides. A lower path, or another reaction altogether, may exist.", "zero_point_terms": "They are harmonic, from the vibrations of 5 atoms at and around the reacting bonds, with all the others held. Each is for r²SCAN+rVV10's own states, and needn't suit a method whose value is between others.", "warnings": "The optimiser's points go through the program's interface for dynamics, which can warn of a trajectory's energy whenever the search jumps to an unrelated structure. A real change of electronic state at a given structure shows against its single point, and is then listed as a doubt."}, "known_errors": ["This sort of step hasn't been checked against measurements. Where 17 of our saddles' energies from the gas were set against experiments, mostly for small molecules on silicon and metals, r²SCAN+rVV10 was off by 0.38 eV on average (70% of their mean size), and too low in 16. On the same structures the error was 0.30 eV (55%) in rev-vdW-DF2, 0.28 eV (51%) in RPBE.", "In 97 random steps of this kind, searched with one potential, a second search with twice the tries found a path more than 0.1 eV lower, or one with no barrier, in 16, where barriers averaged 0.9 eV. Three slower ones hadn't ended, and neither search can find a mechanism that wasn't among its routes.", "On our structures, mostly of non-metals, VASP's single points repeated 133 of r²SCAN+rVV10's barriers to 0.008 eV on average (1% of their mean size), and 159 reaction energies to 0.012 eV (1%). A finer k-mesh moved such values by under 0.01 eV on average (under 1%), and by 0.17 eV at most.", "Energies are electronic ones, extrapolated to no smearing, with no zero-point, thermal or entropy terms and no spin–orbit coupling. They hold for this slab and coverage, and the slab's size wasn't varied for this case."], "reacting_bonds": {"site_and_mechanism": "with the ligand's H brought to a W atom bonded to one O and ten W", "bonds_to_break": ["O65–H66"], "pairs_that_the_search_drew_together": ["H66–W52"], "bonds_free_to_break_or_stay": ["O65–W49", "O65–W52", "O65–W53"]}, "outcome": "One saddle was found on the path.", "values": [{"quantity": "barrier", "definition": "The energy of the saddle less that of the surface before the step. The path itself starts 0.16 eV above the latter, and no barrier between those two was calculated.", "eV": {"r²SCAN+rVV10": 0.56, "rev-vdW-DF2": 0.55, "RPBE": 0.51}, "agreement": "The slab's 2 methods with dispersion span 0.01 eV, or 2% of r²SCAN+rVV10's value.", "zero_point_term_to_add_eV": {"r²SCAN+rVV10": -0.17}}, {"quantity": "reverse barrier", "definition": "The energy of the saddle less that of the path's end.", "eV": {"r²SCAN+rVV10": 1.89, "rev-vdW-DF2": 1.77, "RPBE": 1.72}, "agreement": "The slab's 2 methods with dispersion span 0.12 eV, or 6% of r²SCAN+rVV10's value.", "zero_point_term_to_add_eV": {"r²SCAN+rVV10": -0.07}}, {"quantity": "reaction energy", "definition": "The energy of the path's end less that of the surface before the step. It's negative where the step releases energy. The product is the minimum in which this path ends, and may not be the lowest.", "eV": {"r²SCAN+rVV10": -1.33, "rev-vdW-DF2": -1.22, "RPBE": -1.21}, "agreement": "The slab's 2 methods with dispersion agree on the sign, and span 0.11 eV, or 8% of r²SCAN+rVV10's value. RPBE, without dispersion, has the same sign as r²SCAN+rVV10.", "zero_point_term_to_add_eV": {"r²SCAN+rVV10": -0.1}}], "rate_constants": {"about": "log₁₀ of rates in s⁻¹ over one saddle at one site, by harmonic transition-state theory. Each takes its method's energies, and r²SCAN+rVV10's quantum vibrations of the atoms that the zero-point terms cover, with those under 50 cm⁻¹ raised to that. The spread is that of the methods with dispersion. It isn't the whole error, since tunnelling, other paths, anharmonic motion and the other atoms' entropy are left out. None is given where a barrier is too low for the theory, or from a molecule that the method binds by under 3kT. They haven't been checked against measurements, and aren't rates of growth or etching.", "tables": [{"of": "From the surface before the step over the saddle.", "rates": [{"celsius": 100, "log10_per_second": {"r²SCAN+rVV10": 7.7, "rev-vdW-DF2": 7.8, "RPBE": 8.4}, "spread_in_decades": 0.1}, {"celsius": 200, "log10_per_second": {"r²SCAN+rVV10": 8.9, "rev-vdW-DF2": 9.0, "RPBE": 9.4}, "spread_in_decades": 0.1}, {"celsius": 300, "log10_per_second": {"r²SCAN+rVV10": 9.6, "rev-vdW-DF2": 9.7, "RPBE": 10.1}, "spread_in_decades": 0.1}, {"celsius": 400, "log10_per_second": {"r²SCAN+rVV10": 10.2, "rev-vdW-DF2": 10.3, "RPBE": 10.5}, "spread_in_decades": 0.1}]}, {"of": "Backwards from the path's end over the saddle.", "rates": [{"celsius": 100, "log10_per_second": {"r²SCAN+rVV10": -11.3, "rev-vdW-DF2": -9.7, "RPBE": -9.1}, "spread_in_decades": 1.6}, {"celsius": 200, "log10_per_second": {"r²SCAN+rVV10": -6.0, "rev-vdW-DF2": -4.7, "RPBE": -4.2}, "spread_in_decades": 1.3}, {"celsius": 300, "log10_per_second": {"r²SCAN+rVV10": -2.5, "rev-vdW-DF2": -1.5, "RPBE": -1.1}, "spread_in_decades": 1.0}, {"celsius": 400, "log10_per_second": {"r²SCAN+rVV10": -0.1, "rev-vdW-DF2": 0.8, "RPBE": 1.2}, "spread_in_decades": 0.9}]}]}, "notes": ["A separate search over sites and conformers found no product of this equation alone that lies more than 0.05 eV below this path's."], "states": {"about": "All of these are r²SCAN+rVV10's, unless a key names another method. An atom's number is its place in the cell, and a bonded neighbour is any atom within about 1.3 times the sum of the covalent radii, which at a saddle can be a mere contact. Energies count from the surface before the step, with any arriving gas far away. An imaginary wavenumber is from DFT's curvature along a direction that the optimiser's model gave, so its size is a lower limit. Stiff vibrations are the harmonic ones above 1300 cm⁻¹, of the atoms around the reacting bonds alone. A d band's centre is taken from 10 eV below the Fermi level to 5 eV above. The dipole is the whole cell's, and is positive where its positive end is on top.", "in_order": [{"state": "the surface before the step", "is": "a minimum", "energy_eV": 0.0, "lengths_Å": {"O65–H66": 0.96, "H66–W52": 2.95, "O65–W49": 2.13, "O65–W52": 2.24, "O65–W53": 2.24}, "stiff_vibrations_per_cm": [3759], "bonded_neighbours_Å": {"W49": "O65 2.13, 10 W at 2.67 to 3.17", "W52": "O65 2.24, 10 W at 2.68 to 3.19", "W53": "O65 2.24, 10 W at 2.68 to 3.19", "O65": "H66 0.96, W49 2.13, W52 2.24, W53 2.24", "H66": "O65 0.96"}, "bader_charges_e": {"W49": 0.2, "W52": 0.13, "W53": 0.13, "O65": -1.29, "H66": 0.63}, "work_function_eV": 4.54, "d_band_centres_from_the_fermi_level_eV": {"W49": -0.19, "W52": -0.29, "W53": -0.29}, "dipole_e_Å": 0.33}, {"state": "the path's start", "is": "a minimum", "energy_eV": 0.16, "lengths_Å": {"O65–H66": 0.97, "H66–W52": 3.05, "O65–W49": 2.12, "O65–W52": 3.22, "O65–W53": 2.13}}, {"state": "the saddle", "is": "a saddle", "energy_eV": 0.56, "lengths_Å": {"O65–H66": 1.12, "H66–W52": 2.11, "O65–W49": 2.05, "O65–W52": 2.35, "O65–W53": 2.24}, "imaginary_wavenumber_per_cm": 849, "stiff_vibrations_per_cm": [1457], "bonded_neighbours_Å": {"W49": "O65 2.05, 10 W at 2.69 to 3.18", "W52": "H66 2.11, O65 2.35, 10 W at 2.68 to 3.24", "W53": "O65 2.24, 10 W at 2.69 to 3.24", "O65": "H66 1.12, W49 2.05, W53 2.24, W52 2.35", "H66": "O65 1.12, W52 2.11"}, "bader_charges_e": {"W49": 0.31, "W52": 0.11, "W53": 0.18, "O65": -1.17, "H66": 0.3}, "work_function_eV": 4.99, "dipole_e_Å": 0.06}, {"state": "the path's end", "is": "a minimum", "energy_eV": -1.33, "lengths_Å": {"O65–H66": 2.79, "H66–W52": 1.92, "O65–W49": 2.02, "O65–W52": 2.09, "O65–W53": 2.05}, "bonded_neighbours_Å": {"W49": "O65 2.02, 10 W at 2.68 to 3.17", "W52": "H66 1.92, O65 2.09, 10 W at 2.72 to 3.15", "W53": "O65 2.05, 10 W at 2.71 to 3.16", "O65": "W49 2.02, W53 2.05, W52 2.09", "H66": "W52 1.92, W51 2.02, W56 2.06"}, "bader_charges_e": {"W49": 0.34, "W52": 0.48, "W53": 0.32, "O65": -1.16, "H66": -0.48}, "work_function_eV": 4.97, "dipole_e_Å": 0.07, "other_bonds_since_the_reactants": "W51–H66 and W56–H66 formed"}]}, "structures": {"about": "Positions in Å of the reacting groups and the atoms that hold them, with the vacuum along +z. The slab is periodic in its plane, so two bonded atoms may be printed a cell apart. The minima and saddles are r²SCAN+rVV10's.", "the path's start": "W49 3.64 5.19 12.71; W51 5.48 -0.01 12.64; W52 4.55 2.52 12.61; W53 6.41 5.15 12.71; W56 7.29 2.57 12.64; O65 5.02 5.20 14.32; H66 5.08 4.44 14.92", "the saddle": "W49 3.62 5.18 12.67; W51 5.48 0.01 12.64; W52 4.56 2.53 12.67; W53 6.43 5.18 12.67; W56 7.34 2.55 12.65; O65 4.88 4.39 14.08; H66 5.71 3.63 14.05", "the path's end": "W49 3.60 5.20 12.66; W51 5.49 0.01 12.66; W52 4.56 2.59 12.71; W53 6.39 5.15 12.70; W56 7.40 2.51 12.64; O65 4.93 4.28 13.86; H66 5.88 1.66 13.75"}, "run_times": ["search for the lowest product with the learned potential PET-MAD and D3(BJ), 2 runs (66 to 67 atoms): 114 to 149 s each on 16 vCPUs (AMD EPYC, Intel Xeon).", "first guesses at the step's saddles with the learned potential PET-MAD and D3(BJ), 2 runs (66 to 67 atoms): 212 to 231 s each on 16 vCPUs (AMD EPYC).", "relaxations with a learned potential, and not DFT, 2 runs (66 atoms): 12 to 18 s each on one shared H100.", "checks of the proposed structures with the learned potential PET-MAD and D3(BJ), 3 runs (66 to 67 atoms): 17 to 49 s each on 8 vCPUs (Intel Xeon).", "r²SCAN+rVV10 relaxation in our DFT code, with the learned potential PET-MAD choosing the steps, 9 runs (64 to 66 atoms): 99 to 261 s each on 16 vCPUs (AMD EPYC, Intel Xeon).", "r²SCAN+rVV10 single point in our DFT code, with a search for lower electronic states, 12 runs (64 to 66 atoms): 426 to 1,192 s each on 16 vCPUs (AMD EPYC, Intel Xeon).", "r²SCAN+rVV10 relaxation of a molecule in our DFT code, with the learned potential PET-MAD choosing the steps (3 atoms): 12 s on 8 vCPUs (AMD EPYC).", "r²SCAN+rVV10 single point of a molecule in our DFT code, with a search for lower electronic states (3 atoms): 15 s on 8 vCPUs (AMD EPYC).", "search for the step's paths with the learned potential PET-MAD and D3(BJ) (66 atoms): 629 s on 16 vCPUs (AMD EPYC).", "searches for saddles and their ends with a learned potential, and not DFT, 3 runs (66 atoms): 4 to 90 s each on one shared H100.", "turning groups about their bonds, with no energies: 2 s on 4 vCPUs (Intel Xeon).", "r²SCAN+rVV10 search for saddles and their ends in our DFT code, with the learned potential PET-MAD choosing the steps (66 atoms): 3,228 s on 16 vCPUs (Intel Xeon).", "rev-vdW-DF2 single point in our DFT code, with a search for lower electronic states (66 atoms): 525 s on 16 vCPUs (AMD EPYC 9755).", "RPBE single point in our DFT code, with a search for lower electronic states (66 atoms): 571 s on 16 vCPUs (AMD EPYC).", "rev-vdW-DF2 single points on 2 structures in our DFT code, with a search for lower electronic states (66 atoms): 1,071 s on 16 vCPUs (Intel Xeon).", "RPBE single points on 2 structures in our DFT code, with a search for lower electronic states (66 atoms): 838 s on 16 vCPUs (AMD EPYC).", "r²SCAN+rVV10 force constants by finite differences in our DFT code, 3 runs (66 atoms): 833 to 1,369 s each on 16 vCPUs (AMD EPYC, Intel Xeon)."]}